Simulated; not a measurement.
{"formula": "LaGaO3", "space_group": "Pnma", "property": "the elastic constants, and the bulk, shear and Young's moduli", "method": {"name": "small strains, starting from the crystal as relaxed in optB86b-vdW", "program": "VASP 6.6.1", "run_in": "optB86b-vdW", "as_run": ["VASP strained the relaxed crystal, in optB86b-vdW."], "in_general": "The cell is strained slightly along each independent direction, its atoms are relaxed, and the elastic constants are read from the stresses, in the ground state's own method and magnetic order. The moduli are Hill's means for a dense polycrystal at 0 K. They say how a perfect crystal gives at first, and nothing of when it yields or breaks. Our DFT code, VASP or ABINIT gives the forces and stresses, and our own scripts fit the constants to them. Outside our DFT code they also relax the atoms, and they correct VASP's stress for its cutoff."}, "notes": ["VASP strained the relaxed crystal, in optB86b-vdW."], "values": {"bulk_modulus_in_GPa": 163, "shear_modulus_in_GPa": 81, "Young's_modulus_in_GPa": 208}, "structure": {"cell": {"a": 5.53, "b": 7.82, "c": 5.534}, "sites": [["La", "4c", 0.0289, 0.25, 0.4937], ["Ga", "4a", 0, 0, 0], ["O", "4c", -0.0122, 0.25, 0.9271], ["O", "8d", 0.2179, 0.5391, 0.7186]], "relaxed_in": "optB86b-vdW", "starting_structure": "a measured one from the Crystallography Open Database"}, "notes_on_the_results": {"notes": ["Elastic constants in GPa (atoms relaxed under strains of about 1%, x along a and y in the plane of a and b): C₁₁ = 251, C₁₂ = 103, C₁₃ = 105, C₂₂ = 252, C₂₃ = 135, C₃₃ = 290, C₄₄ = 93.1, C₅₅ = 68.6, C₆₆ = 96.2.", "A polycrystal, by Hill's mean: bulk modulus 163 GPa, shear modulus 80.7 GPa, Young's modulus 208 GPa, Poisson's ratio 0.29."]}, "run_times": {"this_calculation": ["The learned potential PET-OMat, finite-difference Hessian to precondition DFT's relaxation, 7 runs (20 atoms): 11 to 12 s each on 4 vCPUs (AMD EPYC), summing to 78 s.", "VASP, optB86b-vdW relaxation in a fixed cell for the elastic constants, 7 runs (20 atoms, 72 k-points): from 3.1 min (2 steps) to 9.1 min (3 steps) on 32 vCPUs, summing to 47 min.", "Together these used 25 vCPU-hours."]}}